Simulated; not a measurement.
{"material": "amorphous SiO₂/largely crystalline HfO₂ with an oxide layer of 50% U and 50% Zr", "family": "dipole layers between amorphous silica and largely crystalline hafnia", "design": {"dopant": "U", "codopant": "Zr", "share": 50}, "added_cations_1e14_per_cm2": {"U": 3.63, "Zr": 3.63}, "method": "Learned potentials made this structure. NEP89 quenched the two films, and PET-MAD relaxed them, and then, with every mass set to 25 u, melted the middle of the stack at 5000 K, held it at 3200 K for 4.5 ps, cooled it to 1400 K in 9 ps and then to 100 K, and relaxed it. r²SCAN at 500 eV (PAW, Γ point, dipole correction) then relaxed it for up to 12 steps, towards 0.12 eV/Å. Atoms tagged 0 stayed where the potentials put them, and those tagged 2 moved as one body. The undoped stacks' and crystalline oxides' values were calculated beforehand in the DFT code, with the same PAW files. A threshold shift is the vacuum step of a blank, which is the same stack with a layer of HfO₂, less this stack's.", "check_against_measurements": "This method missed its check: for six elements, differences between mean shifts were 0.32 V off, where 0.25 was allowed and predicting no change gives 0.44. That supports a large change's direction, and not its size. The other quantities are unchecked. No measured shift was compared for U. No measured shift was compared for Zr.", "limits": "There is no silicon channel, gate metal or fixed charge, and the layer was put at the interface by hand. The potentials have no explicit long-range electrostatics. PET-MAD's energies favour large dipoles more than r²SCAN's do, so it probably exaggerates differences between layers. The slab's free faces can set its gap. The melt's height is fixed by an assumed volume for each oxide, which the added thickness mostly repeats.", "note": "This is one small glass. Its step scatters from glass to glass by 0.6 to 1.2 V, depending on the layer, so only the mean of many is a prediction. A state's shares are as the DFT code divides it among the atoms, and another division would give other shares.", "zero_of_the_shifts": "The blank only adds HfO₂ to HfO₂, which should shift nothing, yet its vacuum step lies 0.26 ± 0.05 V from that of the stack with no layer, for an unknown cause. So the zero of these shifts is unsure by about that much, and those from the blank were mostly more negative than the measured ones. This layer's mean shift is negative from the blank and positive from the stack with no layer, so the calculation doesn't show which way it moves a threshold.", "threshold_shift_of_all_cells_V": {"mean": -0.184, "standard_error": 0.067, "cells": 123, "mean_from_the_stack_with_no_layer": 0.084}, "r2SCAN": {"vacuum_step_hafnia_less_silica_eV": -1.773, "slab_gap_eV": 1.64, "highest_filled_state_shares": {"O": 0.94, "Si": 0.0, "Hf": 0.03, "Zr": 0.03, "U": 0.01}, "lowest_empty_state_shares": {"O": 0.1, "Si": 0.0, "Hf": 0.0, "Zr": 0.0, "U": 0.9}, "threshold_shift_V": 0.999, "largest_force_left_eV_per_angstrom": 0.108, "dopants": {"U": {"effective_coordination_number": 4.39, "oxygen_bond_angstrom": 2.002, "share_of_its_oxygens_on_Si": 0.21, "share_of_its_oxygens_on_Hf": 0.68}, "Zr": {"effective_coordination_number": 4.68, "oxygen_bond_angstrom": 2.063, "share_of_its_oxygens_on_Si": 0.3, "share_of_its_oxygens_on_Hf": 0.8}}, "Si_O_Si_bridges": 40, "oxygens_on_one_Si": 16, "O_O_bonds": 0}, "structure_from_the_learned_potentials": {"cell_angstrom": [10.5, 10.5, 30.0], "elements": "O O O O O O Si O O O O Si O Si O O O O O O Si Si O O O Si O O Si Si O O Si O O O Si Si O O O Si O Si O Si O O O O O Si Si Si O O Si Si O Si O Si O Si O O O Si O O O Si O O O Hf O O O Hf Hf Hf O O O Hf Hf O O O O O O O O O O O Hf O O Hf O Hf O Hf O O Hf Hf O O Hf O O Hf Hf Hf O O O O O Hf Hf Hf O O O O O O Hf O O O Hf Hf O O Hf Hf O O O Zr O O O O O O U O O O O O O Zr O O U Zr O Zr U O O O O U", "tags": "1000110101101101010001000110101111010011010010111001100011011011001000101211222212112122121222211111122121122121211221122221211112122112111222121111111111111111111111111111", "positions_angstrom": [[0.952, 1.468, 13.974], [0.661, 9.747, 8.207], [6.392, 0.08, 5.943], [7.056, 6.276, 7.832], [5.873, 3.734, 16.741], [6.527, 4.581, 9.768], [3.548, 4.322, 8.454], [9.422, 8.564, 12.701], [1.014, 5.761, 5.584], [3.099, 0.916, 12.203], [1.796, 9.508, 10.839], [2.032, 4.522, 5.883], [5.263, 6.209, 11.644], [6.238, 9.353, 9.945], [0.21, 8.219, 6.089], [8.786, 2.107, 9.518], [8.786, 9.761, 6.932], [3.935, 5.215, 9.721], [6.623, 9.384, 8.357], [3.448, 2.837, 9.102], [7.683, 5.137, 8.763], [4.346, 7.564, 11.344], [4.848, 4.446, 7.485], [6.923, 8.059, 6.007], [3.56, 4.6, 5.232], [10.11, 6.589, 9.538], [4.963, 3.43, 11.47], [0.083, 6.417, 7.996], [1.544, 10.34, 9.467], [8.781, 2.547, 7.957], [9.354, 0.055, 11.025], [1.575, 1.022, 16.512], [2.669, 9.809, 12.235], [5.025, 8.261, 10.044], [0.452, 0.403, 5.829], [2.108, 4.385, 11.938], [10.4, 6.648, 6.386], [6.131, 1.59, 6.51], [0.766, 5.781, 10.297], [9.915, 8.094, 10.108], [1.228, 3.154, 5.434], [2.856, 1.683, 17.277], [7.602, 1.926, 7.069], [0.953, 1.858, 6.395], [0.822, 6.489, 12.856], [5.069, 4.354, 5.878], [8.724, 5.824, 9.778], [7.482, 8.761, 10.814], [0.405, 4.352, 14.479], [2.431, 1.623, 7.005], [10.278, 2.245, 7.45], [7.437, 3.543, 13.542], [9.885, 1.5, 10.567], [3.51, 1.493, 8.197], [5.62, 2.829, 5.558], [5.017, 1.381, 7.663], [9.043, 8.971, 11.197], [9.378, 4.952, 14.334], [8.871, 6.285, 5.899], [5.212, 4.845, 10.708], [0.818, 1.242, 9.827], [7.275, 6.494, 6.241], [10.312, 2.526, 11.744], [1.654, 5.966, 11.607], [2.263, 4.556, 7.495], [8.531, 4.134, 7.825], [5.829, 0.284, 10.642], [10.399, 9.663, 6.762], [6.222, 5.468, 5.486], [3.064, 0.186, 9.006], [2.853, 6.959, 11.264], [7.186, 9.444, 6.822], [5.69, 6.98, 19.093], [4.073, 10.228, 24.756], [7.502, 1.321, 21.108], [9.313, 2.481, 20.665], [9.31, 2.581, 22.755], [7.57, 7.787, 24.711], [7.575, 10.23, 24.759], [5.821, 3.828, 24.339], [4.735, 2.764, 15.34], [7.572, 1.17, 23.234], [9.174, 1.169, 19.088], [3.068, 3.245, 16.822], [4.071, 2.535, 24.706], [6.011, 2.737, 20.578], [4.076, 6.415, 23.233], [9.322, 0.051, 22.945], [4.254, 1.1, 16.655], [4.07, 4.978, 24.764], [9.331, 1.164, 16.599], [2.316, 2.574, 22.753], [0.576, 4.974, 24.768], [9.318, 7.828, 22.753], [5.824, 0.052, 22.941], [7.496, 6.643, 21.042], [5.938, 3.809, 14.072], [0.49, 9.165, 20.589], [0.759, 5.454, 19.34], [0.664, 6.626, 21.124], [9.429, 6.363, 19.297], [5.825, 9.08, 24.331], [5.818, 2.578, 22.751], [5.634, 8.189, 20.696], [7.571, 4.979, 24.768], [7.416, 5.651, 19.238], [6.746, 1.526, 15.805], [0.566, 2.532, 24.709], [9.32, 3.829, 24.343], [2.768, 7.749, 16.925], [5.824, 5.299, 22.949], [1.434, 9.146, 17.754], [7.572, 6.418, 23.239], [2.339, 7.052, 18.995], [4.148, 8.87, 16.233], [2.326, 9.077, 24.331], [0.576, 6.412, 23.236], [4.084, 5.69, 19.165], [7.82, 3.869, 20.56], [2.332, 7.824, 22.747], [7.565, 2.536, 24.711], [4.08, 7.785, 24.704], [9.324, 5.302, 22.956], [2.226, 2.542, 20.538], [4.072, 1.166, 23.231], [0.295, 8.016, 14.014], [7.658, 9.106, 20.729], [8.404, 3.695, 15.017], [0.6, 1.458, 21.176], [0.581, 7.783, 24.703], [4.133, 1.967, 21.016], [2.324, 5.296, 22.946], [9.323, 9.081, 24.336], [9.145, 9.083, 18.54], [2.446, 1.549, 18.831], [0.574, 10.224, 24.762], [9.405, 7.969, 20.57], [5.599, 10.06, 15.623], [6.687, 8.593, 14.872], [2.32, 0.048, 22.942], [0.571, 1.164, 23.236], [2.322, 3.828, 24.339], [0.271, 3.718, 20.117], [5.825, 7.827, 22.747], [9.925, 8.916, 15.748], [8.046, 7.971, 16.169], [7.065, 9.742, 17.074], [8.476, 4.702, 12.953], [2.648, 4.423, 19.838], [7.304, 2.215, 12.64], [3.904, 9.216, 20.888], [5.592, 4.414, 19.512], [7.466, 10.445, 19.107], [5.056, 1.02, 14.092], [4.059, 8.879, 12.313], [9.27, 6.465, 14.89], [1.718, 9.291, 13.448], [3.556, 5.884, 17.118], [5.704, 9.777, 19.319], [5.403, 1.577, 12.105], [6.498, 1.851, 18.773], [0.81, 4.964, 17.407], [1.56, 2.774, 12.946], [2.001, 4.846, 15.908], [8.425, 4.052, 18.04], [2.232, 8.246, 20.725], [0.036, 10.385, 17.298], [4.069, 6.625, 21.067], [1.741, 6.944, 15.458], [3.043, 3.523, 14.368], [7.562, 6.582, 17.396], [7.614, 2.766, 16.948]]}, "structure_after_r2SCAN": {"cell_angstrom": [10.5, 10.5, 30.0], "elements": "O O O O O O Si O O O O Si O Si O O O O O O Si Si O O O Si O O Si Si O O Si O O O Si Si O O O Si O Si O Si O O O O O Si Si Si O O Si Si O Si O Si O Si O O O Si O O O Si O O O Hf O O O Hf Hf Hf O O O Hf Hf O O O O O O O O O O O Hf O O Hf O Hf O Hf O O Hf Hf O O Hf O O Hf Hf Hf O O O O O Hf Hf Hf O O O O O O Hf O O O Hf Hf O O Hf Hf O O O Zr O O O O O O U O O O O O O Zr O O U Zr O Zr U O O O O U", "tags": "1000110101101101010001000110101111010011010010111001100011011011001000101211222212112122121222211111122121122121211221122221211112122112111222121111111111111111111111111111", "positions_angstrom": [[0.909, 1.262, 13.792], [0.661, 9.747, 8.207], [6.392, 0.08, 5.943], [7.056, 6.276, 7.832], [5.988, 3.396, 16.625], [6.537, 4.539, 9.745], [3.548, 4.322, 8.454], [9.393, 8.442, 12.686], [1.014, 5.761, 5.584], [3.066, 0.777, 12.169], [1.847, 9.373, 10.774], [2.032, 4.522, 5.883], [5.296, 6.111, 11.664], [6.217, 9.234, 9.921], [0.21, 8.219, 6.089], [8.774, 2.038, 9.498], [8.786, 9.761, 6.932], [3.953, 5.201, 9.728], [6.623, 9.384, 8.357], [3.448, 2.837, 9.102], [7.683, 5.137, 8.763], [4.358, 7.438, 11.345], [4.848, 4.446, 7.485], [6.923, 8.059, 6.007], [3.56, 4.6, 5.232], [10.128, 6.535, 9.535], [4.986, 3.336, 11.411], [0.083, 6.417, 7.996], [1.558, 10.293, 9.466], [8.781, 2.547, 7.957], [9.298, -0.034, 11.025], [1.636, 0.673, 16.282], [2.681, 9.66, 12.184], [5.008, 8.132, 10.02], [0.452, 0.403, 5.829], [2.121, 4.22, 11.838], [10.4, 6.648, 6.386], [6.131, 1.59, 6.51], [0.819, 5.7, 10.211], [9.939, 8.034, 10.118], [1.228, 3.154, 5.434], [2.882, 1.353, 17.102], [7.602, 1.926, 7.069], [0.953, 1.858, 6.395], [0.734, 6.268, 12.765], [5.069, 4.354, 5.878], [8.733, 5.792, 9.792], [7.46, 8.641, 10.787], [0.418, 4.108, 14.302], [2.431, 1.623, 7.005], [10.278, 2.245, 7.45], [7.454, 3.335, 13.427], [9.822, 1.412, 10.571], [3.51, 1.493, 8.197], [5.62, 2.829, 5.558], [5.017, 1.381, 7.663], [9.015, 8.874, 11.183], [9.394, 4.733, 14.193], [8.871, 6.285, 5.899], [5.232, 4.771, 10.694], [0.817, 1.164, 9.941], [7.275, 6.494, 6.241], [10.206, 2.455, 11.756], [1.658, 5.794, 11.558], [2.263, 4.556, 7.495], [8.531, 4.134, 7.825], [5.788, 0.16, 10.603], [10.399, 9.663, 6.762], [6.222, 5.468, 5.486], [3.064, 0.186, 9.006], [2.862, 6.826, 11.372], [7.186, 9.444, 6.822], [5.682, 6.605, 18.9], [4.083, 9.848, 24.558], [7.524, 0.937, 20.9], [9.33, 2.12, 20.466], [9.32, 2.201, 22.556], [7.58, 7.408, 24.512], [7.586, 9.85, 24.561], [5.831, 3.449, 24.14], [4.764, 2.483, 15.236], [7.582, 0.79, 23.036], [9.177, 0.863, 18.825], [3.107, 2.925, 16.7], [4.081, 2.155, 24.508], [6.016, 2.368, 20.37], [4.086, 6.035, 23.035], [9.333, -0.329, 22.747], [4.305, 0.793, 16.528], [4.08, 4.598, 24.566], [9.449, 0.841, 16.345], [2.326, 2.195, 22.555], [0.586, 4.595, 24.57], [9.328, 7.449, 22.555], [5.835, -0.328, 22.743], [7.499, 6.257, 20.841], [5.942, 3.537, 13.961], [0.488, 8.788, 20.383], [0.768, 5.084, 19.14], [0.677, 6.255, 20.928], [9.439, 5.997, 19.107], [5.835, 8.7, 24.133], [5.828, 2.198, 22.552], [5.624, 7.799, 20.51], [7.581, 4.6, 24.57], [7.414, 5.278, 19.04], [6.813, 1.213, 15.604], [0.576, 2.153, 24.511], [9.33, 3.45, 24.145], [2.81, 7.442, 16.765], [5.834, 4.919, 22.751], [1.515, 8.855, 17.624], [7.583, 6.038, 23.04], [2.341, 6.673, 18.797], [4.176, 8.567, 16.05], [2.336, 8.697, 24.133], [0.586, 6.032, 23.038], [4.085, 5.315, 18.966], [7.824, 3.491, 20.361], [2.342, 7.444, 22.548], [7.575, 2.156, 24.513], [4.09, 7.406, 24.506], [9.334, 4.922, 22.758], [2.226, 2.183, 20.355], [4.082, 0.786, 23.033], [0.307, 7.822, 13.908], [7.662, 8.714, 20.539], [8.433, 3.453, 14.88], [0.6, 1.088, 20.973], [0.591, 7.403, 24.505], [4.136, 1.602, 20.799], [2.334, 4.917, 22.748], [9.334, 8.701, 24.138], [9.155, 8.764, 18.321], [2.369, 1.182, 18.625], [0.584, 9.844, 24.564], [9.425, 7.574, 20.396], [5.613, 9.756, 15.428], [6.727, 8.3, 14.716], [2.331, -0.331, 22.744], [0.582, 0.785, 23.038], [2.332, 3.448, 24.141], [0.278, 3.358, 19.928], [5.835, 7.447, 22.548], [9.968, 8.689, 15.666], [8.077, 7.678, 16.03], [7.052, 9.459, 16.914], [8.431, 4.544, 12.851], [2.654, 4.055, 19.652], [7.341, 2.012, 12.519], [3.905, 8.844, 20.692], [5.583, 4.041, 19.333], [7.473, 10.066, 18.943], [5.062, 0.785, 13.969], [4.094, 8.772, 12.298], [9.29, 6.228, 14.801], [1.725, 9.097, 13.374], [3.585, 5.562, 16.905], [5.712, 9.408, 19.152], [5.415, 1.469, 12.027], [6.511, 1.481, 18.569], [0.824, 4.582, 17.222], [1.558, 2.559, 12.784], [2.032, 4.561, 15.736], [8.474, 3.699, 17.854], [2.237, 7.871, 20.531], [0.11, 10.104, 17.191], [4.071, 6.254, 20.868], [1.732, 6.67, 15.338], [3.05, 3.244, 14.256], [7.567, 6.282, 17.235], [7.704, 2.382, 16.779]]}, "run_times": ["melt and quench of 2 cells with the learned potential PET-MAD, 64 runs (172 atoms): 4,223 to 6,069 s each on 4 vCPUs (AMD EPYC).", "r²SCAN relaxation, 127 runs (172 atoms): 439 to 5,403 s each on 16 vCPUs (AMD EPYC, Intel Xeon).", "HSE06 single point, 4 runs (172 atoms): 706 to 1,193 s each on 16 vCPUs (AMD EPYC, Intel Xeon)."]}